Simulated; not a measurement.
{"series": "on α-cristobalite SiO₂(101) with 4.9 single silanols per nm²: FeL₂ binds at O–H and loses L as HL", "what_changes": "the ligand L", "about": "These values are gathered from the members' own records, and the series may have further members that aren't given here. A pair of members is compared in the methods that have both. The methods disagree on it if two put it in opposite orders, each by more than any stated margin, and it's otherwise too close to tell if one is within that margin. Signs are counted likewise. A percentage is null where the mean size is within the margin. Agreement between methods doesn't show that they're right.", "quantities": [{"quantity": "the barrier from the lowest earlier minimum on the surface to the saddle, in eV", "methods_and_checks": ["Plane-wave PAW DFT on slabs in the DFT code, with no zero-point terms. A learned potential proposed the structures, r²SCAN+rVV10 converged them, and any other method is a single point on those. This sort of step missed our check against measurements. Against 4 measured apparent activation energies, of silanes with silica's OH and of water with Al–CH₃, with zero-point terms added, r²SCAN+rVV10 was off by 0.27 eV on average (31% of their mean size), and too low in 2. On the same structures the error was 0.26 eV (30%) in HSE06-D3(BJ), 0.28 eV (33%) in rev-vdW-DF2, 0.48 eV (56%) in RPBE. Of 5 differences over 0.3 eV between those cases, r²SCAN+rVV10 had the right sign in 3, and was off by 0.45 eV (55%) on average. One reference was measured in supercritical CO₂, and one is our slope through two measured rates. No barrier of a metal precursor, or on a nitride, was checked. As a rough test of energies, one molecule's ligand exchanges in r²SCAN+rVV10 released this share of a whole cycle's measured heat, which includes the film's condensation: 72% for Al₂O₃. RPBE has no dispersion term, so can put a state that dispersion binds, as it does a large adsorbed molecule, far too high. The methods' agreement is therefore also counted without it."], "members": [{"member": "Cp", "note": "Its own record lists a doubt. The program warned of one of its states in rev-vdW-DF2 and RPBE.", "HSE06-D3(BJ)": 1.97, "rev-vdW-DF2": 2.53, "RPBE": 2.58, "ωB97M-V": 2.11}, {"member": "iPr-amd", "r²SCAN+rVV10": 0.2, "HSE06-D3(BJ)": 0.16, "rev-vdW-DF2": 0.2, "RPBE": 0.39, "ωB97M-V": 0.2}]}, {"quantity": "the largest rise on the whole way from the reactants to the products, any desorption included, in eV", "methods_and_checks": ["Plane-wave PAW DFT on slabs in the DFT code, with no zero-point terms. A learned potential proposed the structures, r²SCAN+rVV10 converged them, and any other method is a single point on those. This sort of step missed our check against measurements. Against 4 measured apparent activation energies, of silanes with silica's OH and of water with Al–CH₃, with zero-point terms added, r²SCAN+rVV10 was off by 0.27 eV on average (31% of their mean size), and too low in 2. On the same structures the error was 0.26 eV (30%) in HSE06-D3(BJ), 0.28 eV (33%) in rev-vdW-DF2, 0.48 eV (56%) in RPBE. Of 5 differences over 0.3 eV between those cases, r²SCAN+rVV10 had the right sign in 3, and was off by 0.45 eV (55%) on average. One reference was measured in supercritical CO₂, and one is our slope through two measured rates. No barrier of a metal precursor, or on a nitride, was checked. As a rough test of energies, one molecule's ligand exchanges in r²SCAN+rVV10 released this share of a whole cycle's measured heat, which includes the film's condensation: 72% for Al₂O₃. RPBE has no dispersion term, so can put a state that dispersion binds, as it does a large adsorbed molecule, far too high. The methods' agreement is therefore also counted without it."], "members": [{"member": "Cp", "note": "Its own record lists a doubt. The program warned of one of its states in rev-vdW-DF2 and RPBE.", "HSE06-D3(BJ)": 1.97, "rev-vdW-DF2": 2.68, "RPBE": 2.8, "ωB97M-V": 2.11}, {"member": "iPr-amd", "r²SCAN+rVV10": 1.52, "HSE06-D3(BJ)": 1.47, "rev-vdW-DF2": 1.45, "RPBE": 1.08, "ωB97M-V": 1.53}]}, {"quantity": "the saddle's energy from the gas, in eV", "methods_and_checks": ["Plane-wave PAW DFT on slabs in the DFT code, with no zero-point terms. A learned potential proposed the structures, r²SCAN+rVV10 converged them, and any other method is a single point on those. This sort of step missed our check against measurements. Against 4 measured apparent activation energies, of silanes with silica's OH and of water with Al–CH₃, with zero-point terms added, r²SCAN+rVV10 was off by 0.27 eV on average (31% of their mean size), and too low in 2. On the same structures the error was 0.26 eV (30%) in HSE06-D3(BJ), 0.28 eV (33%) in rev-vdW-DF2, 0.48 eV (56%) in RPBE. Of 5 differences over 0.3 eV between those cases, r²SCAN+rVV10 had the right sign in 3, and was off by 0.45 eV (55%) on average. One reference was measured in supercritical CO₂, and one is our slope through two measured rates. No barrier of a metal precursor, or on a nitride, was checked. As a rough test of energies, one molecule's ligand exchanges in r²SCAN+rVV10 released this share of a whole cycle's measured heat, which includes the film's condensation: 72% for Al₂O₃. RPBE has no dispersion term, so can put a state that dispersion binds, as it does a large adsorbed molecule, far too high. The methods' agreement is therefore also counted without it."], "members": [{"member": "Cp", "note": "Its own record lists a doubt. The program warned of one of its states in rev-vdW-DF2 and RPBE.", "HSE06-D3(BJ)": 1.19, "rev-vdW-DF2": 1.91, "RPBE": 2.8, "ωB97M-V": 1.34}, {"member": "iPr-amd", "r²SCAN+rVV10": -1.1, "HSE06-D3(BJ)": -1.21, "rev-vdW-DF2": -0.85, "RPBE": 1.08, "ωB97M-V": -1.21}]}, {"quantity": "the adsorption energy, in eV", "methods_and_checks": ["Plane-wave PAW DFT on slabs in the DFT code, with no zero-point terms. A learned potential proposed the structures, r²SCAN+rVV10 converged them, and any other method is a single point on those. This sort of step missed our check against measurements. Against 4 measured apparent activation energies, of silanes with silica's OH and of water with Al–CH₃, with zero-point terms added, r²SCAN+rVV10 was off by 0.27 eV on average (31% of their mean size), and too low in 2. On the same structures the error was 0.26 eV (30%) in HSE06-D3(BJ), 0.28 eV (33%) in rev-vdW-DF2, 0.48 eV (56%) in RPBE. Of 5 differences over 0.3 eV between those cases, r²SCAN+rVV10 had the right sign in 3, and was off by 0.45 eV (55%) on average. One reference was measured in supercritical CO₂, and one is our slope through two measured rates. No barrier of a metal precursor, or on a nitride, was checked. As a rough test of energies, one molecule's ligand exchanges in r²SCAN+rVV10 released this share of a whole cycle's measured heat, which includes the film's condensation: 72% for Al₂O₃. RPBE has no dispersion term, so can put a state that dispersion binds, as it does a large adsorbed molecule, far too high. The methods' agreement is therefore also counted without it."], "members": [{"member": "Cp", "note": "Its own record lists a doubt.", "r²SCAN+rVV10": -0.74, "HSE06-D3(BJ)": -0.78, "rev-vdW-DF2": -0.62, "RPBE": 0.22, "ωB97M-V": -0.77}, {"member": "iPr-amd", "r²SCAN+rVV10": -1.3, "HSE06-D3(BJ)": -1.37, "rev-vdW-DF2": -1.04, "RPBE": 0.7, "ωB97M-V": -1.4}], "agreement": {"margin": 0.03, "all methods but RPBE": {"on_each_member's_sign": {"agree": 2, "disagree": 0}, "on_each_pair's_order": {"agree": 1, "disagree": 0}}, "all methods": {"on_each_member's_sign": {"agree": 0, "disagree": 2}, "on_each_pair's_order": {"agree": 0, "disagree": 1}}, "HSE06-D3(BJ) against r²SCAN+rVV10": {"on_each_member's_sign": {"agree": 2, "disagree": 0}, "on_each_pair's_order": {"agree": 1, "disagree": 0}, "mean_difference": -0.055, "mean_absolute_difference_as_percent_of_the_mean_size": 5.4, "mean_absolute_difference_in_changes_between_members_as_percent_of_their_mean_size": 5.4}, "rev-vdW-DF2 against r²SCAN+rVV10": {"on_each_member's_sign": {"agree": 2, "disagree": 0}, "on_each_pair's_order": {"agree": 1, "disagree": 0}, "mean_difference": 0.19, "mean_absolute_difference_as_percent_of_the_mean_size": 18.6, "mean_absolute_difference_in_changes_between_members_as_percent_of_their_mean_size": 25.0}, "ωB97M-V against r²SCAN+rVV10": {"on_each_member's_sign": {"agree": 2, "disagree": 0}, "on_each_pair's_order": {"agree": 1, "disagree": 0}, "mean_difference": -0.065, "mean_absolute_difference_as_percent_of_the_mean_size": 6.4, "mean_absolute_difference_in_changes_between_members_as_percent_of_their_mean_size": 12.5}, "RPBE against r²SCAN+rVV10": {"on_each_member's_sign": {"agree": 0, "disagree": 2}, "on_each_pair's_order": {"agree": 0, "disagree": 1}, "mean_absolute_difference_as_percent_of_the_mean_size": 145.1, "mean_absolute_difference_in_changes_between_members_as_percent_of_their_mean_size": 185.7}}}, {"quantity": "the reaction energy, in eV", "methods_and_checks": ["Plane-wave PAW DFT on slabs in the DFT code, with no zero-point terms. A learned potential proposed the structures, r²SCAN+rVV10 converged them, and any other method is a single point on those. This sort of step missed our check against measurements. Against 4 measured apparent activation energies, of silanes with silica's OH and of water with Al–CH₃, with zero-point terms added, r²SCAN+rVV10 was off by 0.27 eV on average (31% of their mean size), and too low in 2. On the same structures the error was 0.26 eV (30%) in HSE06-D3(BJ), 0.28 eV (33%) in rev-vdW-DF2, 0.48 eV (56%) in RPBE. Of 5 differences over 0.3 eV between those cases, r²SCAN+rVV10 had the right sign in 3, and was off by 0.45 eV (55%) on average. One reference was measured in supercritical CO₂, and one is our slope through two measured rates. No barrier of a metal precursor, or on a nitride, was checked. As a rough test of energies, one molecule's ligand exchanges in r²SCAN+rVV10 released this share of a whole cycle's measured heat, which includes the film's condensation: 72% for Al₂O₃. RPBE has no dispersion term, so can put a state that dispersion binds, as it does a large adsorbed molecule, far too high. The methods' agreement is therefore also counted without it."], "members": [{"member": "Cp", "note": "Its own record lists a doubt.", "r²SCAN+rVV10": 1.11, "HSE06-D3(BJ)": 0.3, "rev-vdW-DF2": 1.98, "RPBE": 1.75, "ωB97M-V": 0.48}, {"member": "iPr-amd", "r²SCAN+rVV10": -0.72, "HSE06-D3(BJ)": -0.82, "rev-vdW-DF2": -0.49, "RPBE": 0.16, "ωB97M-V": -0.84}], "agreement": {"margin": 0.03, "all methods but RPBE": {"on_each_member's_sign": {"agree": 2, "disagree": 0}, "on_each_pair's_order": {"agree": 1, "disagree": 0}}, "all methods": {"on_each_member's_sign": {"agree": 1, "disagree": 1}, "on_each_pair's_order": {"agree": 1, "disagree": 0}}, "HSE06-D3(BJ) against r²SCAN+rVV10": {"on_each_member's_sign": {"agree": 2, "disagree": 0}, "on_each_pair's_order": {"agree": 1, "disagree": 0}, "mean_difference": -0.455, "mean_absolute_difference_as_percent_of_the_mean_size": 49.7, "mean_absolute_difference_in_changes_between_members_as_percent_of_their_mean_size": 38.8}, "rev-vdW-DF2 against r²SCAN+rVV10": {"on_each_member's_sign": {"agree": 2, "disagree": 0}, "on_each_pair's_order": {"agree": 1, "disagree": 0}, "mean_difference": 0.55, "mean_absolute_difference_as_percent_of_the_mean_size": 60.1, "mean_absolute_difference_in_changes_between_members_as_percent_of_their_mean_size": 35.0}, "ωB97M-V against r²SCAN+rVV10": {"on_each_member's_sign": {"agree": 2, "disagree": 0}, "on_each_pair's_order": {"agree": 1, "disagree": 0}, "mean_difference": -0.375, "mean_absolute_difference_as_percent_of_the_mean_size": 41.0, "mean_absolute_difference_in_changes_between_members_as_percent_of_their_mean_size": 27.9}, "RPBE against r²SCAN+rVV10": {"on_each_member's_sign": {"agree": 1, "disagree": 1}, "on_each_pair's_order": {"agree": 1, "disagree": 0}, "mean_difference": 0.76, "mean_absolute_difference_as_percent_of_the_mean_size": 83.1, "mean_absolute_difference_in_changes_between_members_as_percent_of_their_mean_size": 13.1}}}]}